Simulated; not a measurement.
{"formula": "Ca2MgRh5Si2", "space_group": "P4/mbm", "property": "optical response and colour of a metal", "method": {"name": "r²SCAN", "program": "dft", "known_error": "In our tests on 21 metals, its reflectance near 633 nm missed the measured one by 4 percentage points in the median, but by 19 to 28 in copper, TiN and AuAl₂, and in an earlier test by 38 in VN."}, "notes": ["The spectrum is that of independent particles, without local fields or spin–orbit coupling. The free electrons' damping isn't calculated, but taken as 0.1 eV. The transitions between bands are smeared by 0.1 eV, and their lifetimes, which would smooth peaks and dips, are left out.", "A reflectance is a flat surface's at normal incidence, and the colour is that of its mirror reflection in daylight. They and ε are means over polarisations. The film is free-standing and has that mean ε, and the sunlight is AM1.5G. The sphere is far smaller than the wavelength, and a value for a range is a mean over photon energy.", "The lowest plasmon is taken as the first energy at which ε₁ rises through zero with an ε₂ under 2, or under 5 if that zero is sharp. The strongest peak of energy loss can lie far higher. Over 8 eV ε₁ often grazes zero, so the plasmon can be many eV wide, and another zero could have counted. Its energy hasn't been tested against measurement."], "values": {"unscreened_plasma_energy_of_free_electrons_eV": 3.48, "least_unscreened_plasma_energy_over_polarisations_eV": 2.87, "polarisation_of_plasmon_and_onset": "along c", "lowest_plasmon_eV": 12.93, "interband_onset_eV": null, "reflectance_percent": {"450 nm": 47, "550 nm": 54, "633 nm": 58, "650 nm": 58}, "permittivity_at_633_nm": {"ε1": -4.7, "ε2": 17}, "interband_ε2": {"0.5 eV": 54, "0.75 eV": 49, "1 eV": 30, "1.25 eV": 20, "1.5 eV": 20, "2 eV": 16, "3 eV": 7.7, "5 eV": 6.8}, "plasmonic_quality_−ε1/ε2_at_633_nm": 0.27, "colour_CIELAB": {"L*": 79, "a*": -1, "b*": 7, "C*": 7}, "sunlight_absorbed_by_an_opaque_piece_percent": 43, "daylight_through_a_10_nm_film_percent": 30, "width_of_hyperbolic_range_eV": 0.0, "absorption_of_a_small_sphere_in_water_um2_per_um3": {"400 to 700 nm": 23, "700 to 1350 nm": 6.2}, "mean_interband_ε2_from_800_to_2500_nm": 33}, "structure": {"cell": {"a": 10.019, "c": 3.249}, "sites": [["Ca", "4g", 0.1737, 0.6737, 0], ["Mg", "2a", 0, 0, 0], ["Rh", "2c", 0, 0.5, 0.5], ["Rh", "8j", 0.0685, 0.2153, 0.5], ["Si", "4g", 0.3738, 0.8738, 0]], "relaxed_in": "r²SCAN", "starting_structure": "a calculated one from the Alexandria database"}, "ground_state": {"method": "r²SCAN", "program": "dft", "energy_above_hull_meV_per_atom": 5, "magnetic_order": "none"}, "notes_on_the_results": {"notes": ["The free electrons' plasma energy is 3.48 eV (2.9 across c and 4.4 along c). The plasmon is given for light polarised along c, where the crystal conducts best. That polarisation's ε₁ first rises through zero at 1.44 eV, but with an ε₂ of 19 that is too damped to count as a plasmon. The lowest zero that is sharp, or has little loss, is the plasmon at 12.93 eV.", "Up to 8 eV, the mean ε₂ of the transitions between bands has a local peak of 7.6 at 4.5 eV. For light polarised along c, the ε₂ of the transitions between bands is already over 1 at 0.3 eV, the lowest energy that is looked at, so no onset is given. A clear window, in which it stays under 1 just above the plasmon, is looked for only where the plasmon lies under 5 eV.", "At 633 nm, depending on the polarisation, it reflects 55% across c and 64% along c, a contrast of 9 points.", "Between 0.5 and 5 eV, a small sphere of it in water absorbs with its most prominent peak at 3.36 eV, where its cross-section for each volume is 45 μm² per μm³ and ε is −0.19 + 6.0i for the polarisation that absorbs most. By 5 eV that cross-section has risen further, to 55. The sphere's plasmon needs ε₁ near −3.5 and a small ε₂.", "From 7.35 eV to 8 eV, the highest that is looked at, ε₁ is negative for one polarisation and positive for another, and that is the widest of several such stretches. But to count as hyperbolic it has to be larger in size than ε₂ in both, and no such range is 0.05 eV wide. Within that stretch it comes nearest at 7.99 eV, where ε is 0.61 + 3.7i across c and −0.84 + 3.4i along c."]}, "run_times": {"this_property": ["r²SCAN single point with independent-particle optics (20 atoms, 180 k-points, 90-point k-mesh for the optics, 294 bands, k·p interpolation between the k-points): 4.9 min on 4 vCPUs (AMD EPYC)."]}}